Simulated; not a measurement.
{"formula": "AgMg2InS4", "space_group": "I-42m", "property": "band gap", "method": {"name": "HSE06, without phonons or spin–orbit coupling, but for the values that name the coupling", "program": "dft", "known_error": "In our tests on 80 compounds of Cu or Ag, HSE06 missed the measured gap by 0.35 eV on average, and was usually too narrow."}, "structure": {"cell": {"a": 5.796, "c": 11.246}, "sites": [["Ag", "2a", 0, 0, 0], ["Mg", "4d", 0, 0.5, 0.25], ["In", "2b", 0, 0, 0.5], ["S", "8i", 0.2429, 0.2429, 0.3698]], "relaxed_in": "r²SCAN", "starting_structure": "a calculated one from the Alexandria database"}, "values": {"band_gap_eV": 2.82, "gap_type": "direct", "valence_top_at": "Γ", "conduction_bottom_at": "Γ", "least_direct_gap_eV": 2.82, "band_gap_with_spin_orbit_eV": 2.8}, "ground_state": {"method": "r²SCAN", "program": "dft", "energy_above_hull_meV_per_atom": 15, "band_gap_eV": 2.22, "magnetic_order": "none"}, "notes_on_the_results": {"notes": ["The gap with spin–orbit coupling is HSE06's, less the 0.02 eV that the coupling takes from the gap in r²SCAN on this structure."]}, "run_times": {"this_property": ["HSE06 single point (8 atoms, 75 k-points): 31 s on 16 vCPUs (AMD EPYC).", "r²SCAN+SOC single point with band energies (8 atoms, 75 k-points, with a search for the band edges): 56 s on 16 vCPUs (AMD EPYC).", "Together these used 23 vCPU-minutes.", "Of these, the runs added for a study of the band edges with spin–orbit coupling used 15 vCPU-minutes."]}}